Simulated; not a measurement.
{"formula": "Ti2Te3S", "space_group": "Pm", "property": "relaxed structure and formation energy", "method": {"name": "r²SCAN+rVV10", "program": "dft", "known_error": "On layered crystals in our tests, it missed measured formation enthalpies by 0.08 eV per atom and volumes by 1.9% on average. Its competing phases and elements may have used any of our builds. Put on one zero, their energies agreed within 0.13 meV per atom in nine of ten, but about one magnetic run in fifty ended in another state."}, "notes": ["A learned potential took the relaxation's first steps, and DFT finished it. No distortion of lower symmetry was looked for, except any that an order of spins or orbitals brings, so the crystal may be unstable against one.", "The values with spin–orbit coupling rest on a further run, with no atom moved. All the others leave it out.", "The hull is built from a list of measured and predicted phases of these elements, in the same method. Most of those were relaxed by a learned potential and then loosely by DFT, which in a few left the potential's cell as it was.", "In our tests the cohesive energies of 22 transition metals missed by 0.4 eV per atom on average, and a compound carries its elements' errors in proportion.", "The states at the Fermi level are averaged over about 0.1 eV.", "A label such as Ti1 counts that element's sites, in the structure's order.", "The formation energy is relative to ω-Ti (lower in r²SCAN+rVV10 than its usual form), trigonal Te and orthorhombic S₈.", "Our list of phases has no other structure of this formula, so none was compared."], "structure": {"cell": {"a": 6.378, "b": 3.674, "c": 6.604, "beta": 90.86}, "sites": [["Ti", "1a", 0, 0, 0], ["Ti", "1b", 0.4729, 0.5, 0.9917], ["Te", "1a", 0.3144, 0, 0.7156], ["Te", "1a", 0.657, 0, 0.2477], ["Te", "1b", 0.8146, 0.5, 0.7321], ["S", "1b", 0.1555, 0.5, 0.1845]], "relaxed_in": "r²SCAN+rVV10", "before_relaxation": {"source": "a calculated one from the Open Quantum Materials Database", "space_group": "Pm", "cell": {"a": 6.327, "b": 3.652, "c": 7.013, "beta": 90.51}, "sites": [["Ti", "1a", 0, 0, 0], ["Ti", "1b", 0.476, 0.5, 0.9961], ["Te", "1a", 0.3201, 0, 0.7305], ["Te", "1a", 0.6585, 0, 0.2427], ["Te", "1b", 0.8161, 0.5, 0.7422], ["S", "1b", 0.1544, 0.5, 0.1763]]}}, "values": {"formation_energy_eV_per_atom": -0.999, "energy_above_hull_meV_per_atom": 18, "cohesive_energy_eV_per_atom": 4.4, "band_gap_eV": 0.0, "states_at_fermi_level_per_eV_per_atom": 0.31, "unenhanced_sommerfeld_coefficient_mJ_per_K2_per_mol_of_atoms": 0.73, "density_g_per_cm3": 5.48, "volume_Å3_per_atom": 25.79, "magnetic_order": "none", "formation_energy_with_spin_orbit_eV_per_atom": -0.996, "band_gap_with_spin_orbit_eV": 0.0, "states_at_fermi_level_with_spin_orbit_per_eV_per_atom": 0.32, "dimensions_of_bonding": 2, "is_polar": true, "nearest_neighbours_Å": {"Ti–S": 2.41, "Ti–Te": 2.75}, "neighbours": {"Ti1": "2 S at 2.41 Å (99° apart) and 4 Te (1 at 2.75, 1 at 2.77 and 2 at 2.80 Å) [TiS₂Te₄ octahedron, angles 82 to 99°]", "Ti2": "1 S at 2.41 Å and 5 Te (2 at 2.75, 2 at 2.77 and 1 at 2.79 Å) [TiSTe₅ octahedron, angles 83 to 96°]", "Te1": "3 Ti at 2.77 Å", "Te2": "3 Ti at 2.75 Å", "Te3": "3 Ti (1 at 2.79 and 2 at 2.80 Å)", "S": "3 Ti at 2.41 Å"}, "shortest_distances_of_other_pairs_Å": {"Ti–Ti": 3.53}, "lowest_mixture_of_other_formulas": [{"formula": "TiTe2", "space_group": "P-3m1", "share_of_atoms": 0.667, "formation_energy_eV_per_atom": -0.83, "structure_is_from": "the Materials Project"}, {"formula": "Ti2S3", "space_group": "Cc", "share_of_atoms": 0.278, "formation_energy_eV_per_atom": -1.67, "structure_is_by_analogy": true}, {"formula": "Te", "share_of_atoms": 0.056}], "energy_above_that_mixture_meV_per_atom": 18}, "notes_on_the_results": {"notes": ["Through its 4 Te and 2 S, Ti1 shares edges with 6 Ti. Through its 5 Te and 1 S, Ti2 shares edges with 6 Ti.", "The strongest bonds, judged by their lengths, form layers, and the shortest contact between those is Te–Te at 3.81 Å.", "The relaxed crystal is itself among the listed phases, one from OQMD.", "No lower state came from starting with parallel spins."]}, "run_times": {"relaxation_and_ground_state": ["The learned potential PET-MAD, first guess at the structure, which DFT may not use (6 atoms): 16 s on 4 vCPUs (AMD EPYC).", "r²SCAN+rVV10 single point, 2 runs (6 atoms): 12 s (216 k-points, light settings) and 15 s (54 k-points, spin-polarised) on 4 vCPUs (AMD EPYC).", "r²SCAN+rVV10 single point, 2 runs (6 atoms, 216 k-points, spin-polarised, light settings): 8 to 10 s each on 16 vCPUs (AMD EPYC).", "r²SCAN+rVV10 relaxation, 2 runs (6 atoms, 7 steps): 15 s (224 k-points) and 26 s (560 k-points) on 16 vCPUs (AMD EPYC).", "r²SCAN+rVV10 single point with band energies (6 atoms, 288 k-points, bands at 384 k-points): 13 s on 16 vCPUs (AMD EPYC).", "r²SCAN+rVV10 single point with density of states (6 atoms, 128 k-points, 1,024-point k-mesh for the density of states): 9 s on 16 vCPUs (AMD EPYC).", "r²SCAN+rVV10+SOC single point with density of states (6 atoms, 128 k-points, 1,024-point k-mesh for the density of states): 20 s on 16 vCPUs (AMD EPYC).", "Together these used 30 vCPU-minutes."]}}